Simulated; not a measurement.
{"formula": "CsNa2Gd2(BO3)(PO4)2", "space_group": "Cmcm", "property": "Bader charges", "method": {"name": "r²SCAN, with Bader's analysis of the density", "program": "our DFT code", "known_error": "In our tests on over 100 crystals, our DFT code's and VASP's mean charges of an element differed by 0.01 e in the median, and by about 0.3 e at most, in perchlorates, where our DFT code's match a calculation with all the electrons."}, "notes": ["A Bader charge is not an oxidation state: in a salt it's usually smaller, and in an alloy it also counts how the atoms share the space.", "Our own script averages the atoms' charges, and gives any maximum of the density on a bond between two like atoms of a non-metal or metalloid to those atoms.", "The remaining notes are on the crystal's structure and ground state.", "The gap in r²SCAN is typically 20 to 30% too narrow, by our tests.", "r²SCAN can choose the wrong magnetic order, or give one to a crystal that really has none."], "values": {"mean_charges_e": {"Cs": 0.91, "Na": 0.9, "Gd": 2.24, "B": 2.4, "P": 3.87, "O": -1.57}, "mean_basin_volumes_Å3": {"Cs": 38.7, "Na": 8.6, "Gd": 14.5, "B": 1.6, "P": 2.8, "O": 17.3}}, "structure": {"cell": {"a": 7.033, "b": 15.176, "c": 10.674}, "sites": [["Cs", "4c", 0, 0.0169, 0.25], ["Na", "8g", 0.241, 0.2599, 0.25], ["Gd", "8f", 0, 0.3808, 0.0281], ["B", "4c", 0, 0.4814, 0.25], ["P", "8f", 0, 0.1837, 0.525], ["O", "4c", 0, 0.3896, 0.25], ["O", "8f", 0, 0.224, 0.1076], ["O", "8f", 0, 0.2638, 0.6153], ["O", "8f", 0, 0.4777, 0.6354], ["O", "16h", 0.1774, 0.1271, 0.5491]], "relaxed_in": "r²SCAN", "starting_structure": "a calculated one from the Open Quantum Materials Database"}, "ground_state": {"method": "r²SCAN", "program": "our DFT code", "energy_above_hull_meV_per_atom": 0, "magnetic_order": "antiferromagnetic"}, "run_times": {"this_property": ["Our DFT code, r²SCAN single point with Bader charges (38 atoms, 72 k-points, spin-polarised): 2.4 min on 16 vCPUs (Intel Xeon)."]}}